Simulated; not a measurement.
{"formula": "Sr2PoBr2", "space_group": "P-3m1", "property": "orbital make-up of the electronic states", "method": {"name": "r²SCAN+rVV10, with Löwdin's projections of the states", "program": "our DFT code", "known_error": "In our tests on 61 crystals, our DFT code and VASP agreed within 0.05 eV on a centre and 1 point on a share nine times in ten, but another choice of orbitals often changes a share by 10 to 60% of itself, and typically moves a centre by 0.1 eV, or by 0.3 for an early metal's d and 0.7 for a metal's p."}, "notes": ["Our DFT code projects the states on free atoms' orbitals, made orthogonal by Löwdin's method, and our own script averages over energy, so counts and shares are approximate.", "A shell's centre is the mean energy of the middle 80% of its filled states, over all its element's atoms, and its marks are the means around their 10% and 90% points. Its count includes its share of the bonds, so a formally empty shell has one too.", "Energies are from the valence-band top, and states are counted down to −17 eV. A shell may have gaps between its marks, so its centre is a mean and needn't be a level. Weight in a distant band can pull a mark far out, and the centre too.", "The shares of the highest filled and the lowest empty state are means over any states that are degenerate with them. Those within 0.3 eV can differ, since a flatter band nearby can outweigh that state.", "The rest of the states lies in shells that aren't named, such as most elements' outer s, or in no orbital, as between the atoms. At the lowest empty state it is so large that the named shells are a poor description. Most metals' empty p shells aren't projected on, so their neighbours' counts and shares take in part of that weight.", "The empty d shell of Sr is projected on for the shares, and not for the counts.", "The d shell of Sr is wide enough to take in part of the neighbours' states, so its weight in the filled states can be too high.", "These states are calculated without spin–orbit coupling, which would split Br 4p and Po 6p.", "The remaining notes are on the crystal's structure and ground state.", "Nearly all the compounds of Po from which the hull is built are copies of like elements' compounds, so a missing competing phase is likelier than usual.", "Without spin–orbit coupling, the gap in r²SCAN+rVV10 of a compound of Pb, Bi or Po can be far wider than the real one, as it is in PbTe and Bi₂Te₃.", "With spin–orbit coupling a gap in r²SCAN+rVV10 is usually too narrow, so it needn't be nearer the real one than the gap without."], "caution": "The crystal's structure or ground state is in some doubt; see the notes after the results.", "values": {"filled_shells": {"Po 6p": {"electrons_per_atom": 5.4, "centre_eV": -0.7, "lower_mark_eV": -1.7, "upper_mark_eV": -0.3}, "Br 4p": {"electrons_per_atom": 5.8, "centre_eV": -3.06, "lower_mark_eV": -3.8, "upper_mark_eV": -2.2}}, "shares_within_0.3_eV_of_the_valence_band_top_percent": {"Po 6p": 79, "Sr 4d": 14, "Br 4p": 5, "the rest": 1}, "shares_within_0.3_eV_of_the_conduction_band_bottom_percent": {"Sr 4d": 72, "Br 4p": 3, "Po 6p": 1, "the rest": 24}, "shares_of_the_highest_filled_state_percent": {"Po 6p": 81, "Sr 4d": 12, "Br 4p": 7, "the rest": 1}, "shares_of_the_lowest_empty_state_percent": {"Sr 4d": 1, "the rest": 99}}, "structure": {"cell": {"a": 4.938, "c": 8.47}, "sites": [["Sr", "2d", "1/3", "2/3", 0.2304], ["Po", "1a", 0, 0, 0], ["Br", "2d", "1/3", "2/3", 0.6291]], "relaxed_in": "r²SCAN+rVV10", "starting_structure": "a guess, made by putting other elements into another crystal's structure, with its cell estimated from like compounds, by learned potentials and a fit to DFT's volumes"}, "ground_state": {"method": "r²SCAN+rVV10", "program": "our DFT code", "energy_above_hull_meV_per_atom": 25, "magnetic_order": "none"}, "notes_on_the_results": {"notes": ["The remaining notes are on the crystal's structure and ground state.", "The crystal's relaxation moved far from the starting structure.", "The crystal's strongest bonds, judged by their lengths, formed layers before its relaxation, and now form a three-dimensional network."]}, "run_times": {"this_property": ["Our DFT code, r²SCAN+rVV10 single point with density of states, 2 runs (5 atoms, 108 k-points, 1,183-point k-mesh for the density of states): 7 s each on 16 vCPUs (Intel Xeon).", "Of these, the runs added for the analysis of the shells (methods run: r²SCAN+rVV10) used 1.9 vCPU-minutes.", "Of these, the runs added for the analysis of the band edges (methods run: r²SCAN+rVV10) used 1.9 vCPU-minutes.", "A calculation may also rest on runs that weren't added for it."]}}